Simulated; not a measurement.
{"formula": "Ca2Cu4InGa3", "space_group": "P-4m2", "property": "Bader charges", "method": {"name": "r²SCAN, with Bader's analysis of the density", "program": "our DFT code", "known_error": "In our tests on over 100 crystals, our DFT code's and VASP's mean charges of an element differed by 0.01 e in the median, and by about 0.3 e at most, in perchlorates, where our DFT code's match a calculation with all the electrons."}, "notes": ["Sites are numbered by element in the order of the structure's list, and are given only where an element's atoms differ by 0.05 e or more.", "A Bader charge is not an oxidation state: in a salt it's usually smaller, and in an alloy it also counts how the atoms share the space.", "Our own script averages the atoms' charges, and gives any maximum of the density on a bond between two like atoms of a non-metal or metalloid to those atoms.", "Electrons between the atoms, as in an electride, count as an atom's unless the density has a maximum there."], "values": {"mean_charges_e": {"Ca": 1.42, "Cu": -0.53, "In": -0.02, "Ga": -0.24}, "charges_of_unlike_sites_e": {"Cu1": -0.43, "Cu2": -0.43, "Cu3": -0.62}, "mean_basin_volumes_Å3": {"Ca": 14.2, "Cu": 18.2, "In": 22.4, "Ga": 19.7}}, "structure": {"cell": {"a": 4.224, "c": 10.252}, "sites": [["Ca", "2g", 0, 0.5, 0.2387], ["Cu", "1a", 0, 0, 0], ["Cu", "1b", 0.5, 0.5, 0], ["Cu", "2g", 0, 0.5, 0.6472], ["In", "1c", 0.5, 0.5, 0.5], ["Ga", "1d", 0, 0, 0.5], ["Ga", "2g", 0, 0.5, 0.8829]], "relaxed_in": "r²SCAN", "starting_structure": "a calculated one from the Alexandria database"}, "ground_state": {"method": "r²SCAN", "program": "our DFT code", "energy_above_hull_meV_per_atom": 47, "magnetic_order": "none"}, "run_times": {"this_property": ["Our DFT code, r²SCAN single point with Bader charges (10 atoms, 486 k-points): 48 s on 4 vCPUs (AMD EPYC)."]}}